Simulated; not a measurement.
{"formula": "PdTeBrCl", "space_group": "P-1", "property": "band gap", "method": {"name": "HSE06, without phonons or spin–orbit coupling, but for the values that name the coupling", "program": "dft", "known_error": "We have no test on such crystals, and in our tests on nine compounds of Pd, Pt or Ir without moments, none an oxide, fluoride or chloride, HSE06 missed the measured gap by 0.3 eV on average, either way."}, "notes": ["HSE06's band edges were sought on its k-mesh, at points where the ground state's bands lie at or near their edges, and where its own levels pointed to a narrower gap. So a place that symmetry doesn't fix is usually taken from those bands, and is only rough.", "The change that spin–orbit coupling makes to the gap is from HSE06 made self-consistent with it.", "Coordinates of k are in the reciprocal axes of the conventional cell."], "values": {"band_gap_eV": 1.48, "gap_type": "indirect", "valence_top_at": "Γ", "conduction_bottom_at": "near k = (0.18, −0.27, 0.24)", "least_direct_gap_eV": 1.73, "least_direct_gap_at": "near k = (0.18, −0.23, 0.25)", "band_gap_with_spin_orbit_eV": 1.44, "least_direct_gap_with_spin_orbit_eV": 1.68}, "structure": {"cell": {"a": 4.015, "b": 6.819, "c": 7.919, "alpha": 71.22, "beta": 84.09, "gamma": 85.25}, "sites": [["Pd", "2i", 0.235, 0.2562, 0.4908], ["Te", "2i", 0.3166, 0.9891, 0.3211], ["Br", "2i", 0.1816, 0.48, 0.7009], ["Cl", "2i", 0.3104, 0.8054, 0.9316]], "relaxed_in": "r²SCAN+rVV10", "starting_structure": "a calculated one, made by putting other elements into a structure from the Materials Project or the Crystallography Open Database and relaxing it with the learned potential PET-OMat"}, "ground_state": {"method": "r²SCAN+rVV10", "program": "dft", "energy_above_hull_meV_per_atom": 4, "band_gap_eV": 1.0, "band_gap_with_spin_orbit_eV": 0.98, "magnetic_order": "none"}, "run_times": {"this_property": ["HSE06 single point with band energies, 2 runs (8 atoms): 16 s (24 k-points, bands at 3 k-points) and 35 s (72 k-points, bands at 11 k-points) on 16 vCPUs (Intel Xeon).", "HSE06+SOC single point with band energies (8 atoms, 24 k-points, bands at 3 k-points): 2.4 min on 16 vCPUs (Intel Xeon).", "Together these used 52 vCPU-minutes."]}}